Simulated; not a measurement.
{"what": "the Cl 2p, Ti 2p, Hf 4f and N 1s XPS lines at a defect", "defect": "Cl in place of O", "place": "2.3 Å from the electrode's outer plane at interface 1", "stack": "amorphous HfO₂ between TiN(001) electrodes with 5.2 more O per nm²", "series": ["XPS lines: Impurities in place of O at interface 1, in a stack of amorphous HfO₂ between TiN(001) electrodes with 5.2 more O per nm², by the element", "XPS lines: Cl in place of O at the interface, for amorphous HfO₂ between electrodes, by the electrode"], "model": "The clean cell has 301 atoms and an area of 116 Å², with sides of 10.8 and 10.8 Å. It repeats the electrode and the oxide with no vacuum, so it's a shorted capacitor with two interfaces, whose outer planes of metal are 20.0 Å apart. The electrode is 5 atomic planes of rock-salt TiN(001). It has r²SCAN's lattice. The oxide has 6 O atoms beyond its formula for each interface. So thin a glass lies partly in layers along the electrodes. In r²SCAN this glass's bands lie about 0.3 eV higher in its middle than near its faces, which a charged defect feels. The learned potential PET-MAD melted the oxide and cooled it over 19 ps to its bulk's density, with springs that kept the electrode whole and the layers from mixing. r²SCAN took the lowest of 3 such stacks, tried 14 local disturbances on it (none of the last round lowered it by over 0.06 eV), and relaxed its atoms and period. It is one model, and a real interface has many structures. A barrier comes from a straight line through the oxide's inner potentials, extended towards the metal, though in a glass they can bend. ", "method": "XPS binding energies by ΔSCF in VASP 6.6.1, with plane waves to 420 eV and PAW potentials, in the meta-GGA r²SCAN, the meta-GGA LAK and the GGA PBEsol, each self-consistent. A binding energy is the total energy with one core electron taken from one atom, less the ground state's, with the atoms held. The valence electrons relax about the hole. The hole is spherical and has no spin, and the other core electrons are frozen, so there are no multiplets, spin–orbit splittings, satellites or widths. The structures were relaxed beforehand in our DFT code's r²SCAN. The runs have the one k-point (¼, ¼, 0), 0.2 eV of Gaussian smearing and no spin. The electron goes to the Fermi level, so the cell stays neutral. The hole's periodic images are removed by this study's own model of a Gaussian charge between grounded plates, with the oxide's calculated optical permittivity. The metal's electrons screen the hole, partly on its own atom, whose gain is counted in the bands within about 1 eV of the Fermi level. Holes are made only in the metal and within about 5.5 Å of it, since in so small a cell a further one and its images can pull the oxide's conduction band down to the Fermi level. The defect has the lowest form that a search found near its site, from starts that were built by rule or proposed by learned potentials. It's named as it was built, and its bonds show what it became. Only a few of the added and near atoms have a hole. Most near ones were picked for a bond to an added atom or for the largest change of their potential in our DFT code, so they aren't typical. The Fermi level sets its charge. Its own images are removed by that model too, with the static permittivity and a charge that is fitted to the far atoms' levels. The PAW files are Cl_GW, Hf_sv_GW, N, O and Ti_sv. Where mixing didn't settle, a run went on by direct minimisation, and any error from FEXCP is that first try's.", "known_errors": "Against measurements, this study's HSE06 values (r²SCAN's at metals) were off on average by 0.32 eV (28.4%) in 55 shifts of atoms at interfaces or defects (with the right sign in 50 of the 51 of 0.3 eV or more), 0.33 eV (12.1%) in 16 shifts between layers (with the right sign in 16 of the 16 of 0.3 eV or more) and 0.42 eV (42% of a typical shift of 1 eV) in 38 lines counted from another element's or from a metal's Fermi level. Our marks are 25% with nine right signs in ten for each of the first two groups, and 0.5 eV for the third. By those, the first misses. Without GeO₂'s values, whose miss led us to change Ge's PAW file, the first group was 0.29 eV (26.6%) off, and the first misses. 49 more measured values have no calculated one. A measured peak's assignment to a bonding is itself often inferred, and some were measured on another shell, as Ga's and Ge's 3d. As a test of the frozen core, HSE06's shifts between gas molecules were set against all-electron ΔSCF in PySCF: Cl 2p was, on average over 2 shifts, 0.04 eV (4%) too large; Ti 2p was, in one shift, 0.29 eV (7%) too large; Hf 4f was, on average over 3 shifts, 0.29 eV (21%) too large; N 1s was, on average over 5 shifts, 0.07 eV (2%) off. The oxide's binding energies include this model's interface dipole, and are probably too high: against 18 measurements, such stacks' barriers for electrons in our DFT code's HSE06 were 0.8 eV off on average (25%) with oxidised interfaces and 1.3 eV (42%) with stoichiometric ones, mostly too low. In r²SCAN, in two stacks on Ru, a 4 × 4 mesh of k-points lowered the metal's line by 0.12 to 0.13 eV, which can be most of a metal atom's shift, and six of the oxide's by up to 0.06 eV (6% of a shift of 1 eV). In four stacks, twice the area moved eight of the oxide's lines by −0.07 to +0.12 eV. It raised most those whose hole draws part of an electron into the oxide, as happens where the barrier is low. ", "notes": ["In r²SCAN this glass's bands lie about 0.3 eV higher in its middle than near its faces, which a charged defect feels. ", "A hole within 3.5 Å of the metal can take much of an electron from it. Its value is then that of this well-screened state, which lies up to about 1 eV under the poorly screened one, may hold only part of the line's intensity, and doesn't count in a mean line. That is so in r²SCAN and LAK for Hf199 with the defect."], "conventions": "A shift is positive where the binding energy is higher, and counts from a layer's mean line in the clean stack: Ti 2p and N 1s from that of the electrode and Hf 4f from that of the amorphous HfO₂. A mean line is that of the layer's regular inner atoms, with their mean initial state and the mean screening of up to three of them. In the oxide they are those 3 to 5.5 Å from the metal, which screens them more than it would a thick film, and so unevenly that this zero is uncertain by a few tenths of an eV. A shift's initial-state part is that of the core's Kohn–Sham level in the ground state, and its final-state part is the rest, which comes from how the hole is screened. Each binding energy is calculated as a difference from the same line in a gas, and put on an absolute scale by the measured Cl 2p₃/₂ at 207.22 eV in HCl (as given in Jolly, Lawrence Berkeley Laboratory report LBL-2565, 1974, on an old scale that is probably about 0.2 eV low), Ti 2p₃/₂ at 465.4 eV in TiCl₄ (as given in Kahk, Faraday Discuss., 236, 364, 2022) and N 1s at 405.56 eV in NH₃ (as given in Huang, J. Chem. Theory Comput., 20, 7990, 2024). A shift uses no measured value. Bader charges are our DFT code's, in r²SCAN, without the hole. Atoms keep their numbers in the clean stack. A depth counts from the plane that divides two layers, which an interface's own atoms can lie on either side of. Added atoms follow the last. A change is an atom's binding energy with the defect, less its own in the clean stack. Places in Å count from the defect's centre, with z across the layers.", "mean_lines_of_the_clean_stack": [{"line": "Ti 2p", "layer": "electrode", "inner_atoms": 13, "of_which_a_hole_counts_in_the_mean": 1, "shift_eV": "the zero", "Ti 2p₃/₂ binding energy from the Fermi level, eV": {"r²SCAN": 455.06, "LAK": 454.93, "PBEsol": 455.51}, "standard_deviation_of_their_initial_state_shifts_in_PBEsol_eV": 0.03}, {"line": "N 1s", "layer": "electrode", "inner_atoms": 13, "of_which_a_hole_counts_in_the_mean": 1, "shift_eV": "the zero", "N 1s binding energy from the Fermi level, eV": {"r²SCAN": 397.29, "LAK": 397.24, "PBEsol": 397.5}, "standard_deviation_of_their_initial_state_shifts_in_PBEsol_eV": 0.02}, {"line": "Hf 4f", "layer": "amorphous HfO₂", "inner_atoms": 15, "of_which_a_hole_counts_in_the_mean": 3, "shift_eV": "the zero", "Hf 4f binding energy from the Fermi level, less that of gaseous HfF₄ from the vacuum, eV": {"r²SCAN": -8.79, "LAK": -8.65, "PBEsol": -8.79}, "standard_deviation_of_their_initial_state_shifts_in_PBEsol_eV": 0.24, "part of the line that is screening by the other layers, in the continuum model, eV": -0.33}], "the_same_atoms_in_the_clean_stack": [{"atom": "Ti129", "place": "0.4 Å outside the electrode's outer plane at interface 1", "bonds_angstrom": {"O287": 1.729, "N122": 2.109, "N111": 2.136, "N121": 2.161, "N127": 2.252, "N99": 2.579}, "bader_charge": 2.05, "Ti 2p shift, eV": {"r²SCAN": 0.86, "LAK": 0.9, "PBEsol": 0.73}, "parts_of_PBEsol's_shift_eV": {"initial_state": 0.23, "final_state": 0.5}, "Ti 2p₃/₂ binding energy from the Fermi level, eV": {"r²SCAN": 455.92, "LAK": 455.83, "PBEsol": 456.23}}, {"atom": "Hf199", "place": "3.3 Å into the amorphous HfO₂ from the electrode's outer plane at interface 1", "bonds_angstrom": {"O209": 2.072, "O145": 2.215, "O287": 2.224, "O293": 2.229, "O236": 2.243, "O265": 2.248, "O294": 2.328, "O188": 2.416}, "bader_charge": 2.76, "Hf 4f shift, eV": {"r²SCAN": 0.61, "LAK": 0.61, "PBEsol": 0.57}, "parts_of_PBEsol's_shift_eV": {"initial_state": 0.76, "final_state": -0.19}, "Hf 4f binding energy from the Fermi level, less that of gaseous HfF₄ from the vacuum, eV": {"r²SCAN": -8.18, "LAK": -8.04, "PBEsol": -8.22}, "its_gain_of_electrons_with_the_hole_in_r²SCAN": 0.27}, {"atom": "N127", "place": "in the electrode's outer plane at interface 1", "bonds_angstrom": {"Ti130": 2.042, "Ti128": 2.069, "Ti104": 2.101, "Ti119": 2.171, "Ti129": 2.252}, "bader_charge": -1.7, "N 1s shift, eV": {"r²SCAN": -0.78, "LAK": -0.82, "PBEsol": -0.75}, "parts_of_PBEsol's_shift_eV": {"initial_state": -0.64, "final_state": -0.11}, "N 1s binding energy from the Fermi level, eV": {"r²SCAN": 396.51, "LAK": 396.42, "PBEsol": 396.75}}], "with_the_defect": [{"place": "2.3 Å into the amorphous HfO₂ from the electrode's outer plane at interface 1", "new_bonds_angstrom": {"Ti129–Cl302": 2.42, "Hf164–Cl302": 2.99, "Hf199–Cl302": 2.76}, "atoms_with_a_hole": [{"atom": "Cl302", "which": "added", "place": "2.3 Å into the amorphous HfO₂ from the electrode's outer plane at interface 1", "bonds_angstrom": {"Ti129": 2.42, "Hf199": 2.761, "Hf164": 2.989}, "bond_angles_degrees": [103, 114, 141], "bader_charge": -0.7, "Cl 2p₃/₂ binding energy from the Fermi level, eV": {"r²SCAN": 198.43, "LAK": 198.56, "PBEsol": 198.42}, "its_gain_of_electrons_with_the_hole_in_r²SCAN": 0.0}, {"atom": "Ti129", "which": "bonded to the added Cl", "place": "in the electrode's outer plane at interface 1", "bonds_angstrom": {"N99": 2.039, "N111": 2.074, "N122": 2.121, "N127": 2.133, "N121": 2.136, "Cl302": 2.42}, "bader_charge": 1.95, "Ti 2p shift, eV": {"r²SCAN": 0.49, "LAK": 0.54, "PBEsol": 0.38}, "parts_of_PBEsol's_shift_eV": {"initial_state": 0.36, "final_state": 0.02}, "Ti 2p₃/₂ binding energy from the Fermi level, eV": {"r²SCAN": 455.55, "LAK": 455.47, "PBEsol": 455.88}, "change_eV": {"r²SCAN": -0.37, "LAK": -0.37, "PBEsol": -0.35}, "parts_of_PBEsol's_change_eV": {"initial_state": 0.13, "final_state": -0.48}}, {"atom": "Hf199", "which": "bonded to the added Cl", "place": "3.4 Å into the amorphous HfO₂ from the electrode's outer plane at interface 1", "bonds_angstrom": {"O209": 2.066, "O236": 2.094, "O293": 2.139, "O265": 2.209, "O145": 2.243, "O294": 2.337, "O188": 2.475, "Cl302": 2.761}, "bader_charge": 2.72, "Hf 4f shift, eV": {"r²SCAN": 0.56, "LAK": 0.56, "PBEsol": 0.52}, "parts_of_PBEsol's_shift_eV": {"initial_state": 0.76, "final_state": -0.24}, "Hf 4f binding energy from the Fermi level, less that of gaseous HfF₄ from the vacuum, eV": {"r²SCAN": -8.23, "LAK": -8.08, "PBEsol": -8.27}, "its_gain_of_electrons_with_the_hole_in_r²SCAN": 0.34, "change_eV": {"r²SCAN": -0.05, "LAK": -0.05, "PBEsol": -0.05}, "parts_of_PBEsol's_change_eV": {"initial_state": 0.0, "final_state": -0.05}}, {"atom": "N127", "which": "3.2 Å from the defect's centre", "place": "in the electrode's outer plane at interface 1", "bonds_angstrom": {"Ti130": 2.077, "Ti104": 2.088, "Ti128": 2.091, "Ti119": 2.121, "Ti129": 2.133}, "bader_charge": -1.7, "N 1s shift, eV": {"r²SCAN": -0.66, "LAK": -0.69, "PBEsol": -0.62}, "parts_of_PBEsol's_shift_eV": {"initial_state": -0.52, "final_state": -0.1}, "N 1s binding energy from the Fermi level, eV": {"r²SCAN": 396.63, "LAK": 396.55, "PBEsol": 396.87}, "change_eV": {"r²SCAN": 0.12, "LAK": 0.12, "PBEsol": 0.12}, "parts_of_PBEsol's_change_eV": {"initial_state": 0.12, "final_state": 0.0}}], "near_atoms_angstrom": {"Cl302": [0.0, 0.0, 0.0], "Ti129": [-0.02, 0.03, -2.42], "Hf199": [-0.6, 2.43, 1.17], "O212": [0.37, -1.69, 2.23], "O294": [-2.36, 1.7, -0.19], "Hf164": [0.15, -2.91, 0.66], "O188": [1.39, 2.65, -0.29], "O192": [2.18, -2.06, -0.32], "O220": [-1.61, -2.63, -0.44], "O145": [0.68, 1.42, 2.72], "O209": [-1.78, 1.18, 2.31], "N121": [2.08, 0.44, -2.37], "N127": [0.4, -2.06, -2.44], "N111": [-2.06, -0.36, -2.45], "N122": [-0.43, 2.11, -2.42], "O216": [3.08, -0.17, 1.5], "O283": [-2.6, -1.42, 1.74]}, "PBEsol's initial-state changes of the near atoms' lines, with no hole, eV": {"Ti129 2p": 0.13, "Hf199 4f": 0.0, "O212 1s": 0.01, "O294 1s": 0.1, "Hf164 4f": 0.17, "O188 1s": 0.09, "O192 1s": 0.03, "O220 1s": -0.03, "O145 1s": 0.01, "O209 1s": 0.06, "N121 1s": 0.08, "N127 1s": 0.12, "N111 1s": 0.12, "N122 1s": 0.13, "O216 1s": 0.04, "O283 1s": 0.11}}], "agreement_of_the_functionals_on_the_changes": {"margin": 0.1, "all methods": {"on_each_atom's_sign": {"agree": 2, "disagree": 0, "too_close_to_tell": 1}, "on_each_pair's_order": {"agree": 3, "disagree": 0}}, "LAK against r²SCAN": {"on_each_atom's_sign": {"agree": 2, "disagree": 0, "too_close_to_tell": 1}, "on_each_pair's_order": {"agree": 3, "disagree": 0}, "mean_difference": 0.0, "mean_absolute_difference_as_percent_of_the_mean_size": 0.0, "mean_absolute_difference_in_changes_between_atoms_as_percent_of_their_mean_size": 0.0}, "PBEsol against r²SCAN": {"on_each_atom's_sign": {"agree": 2, "disagree": 0, "too_close_to_tell": 1}, "on_each_pair's_order": {"agree": 3, "disagree": 0}, "mean_difference": 0.00667, "mean_absolute_difference_as_percent_of_the_mean_size": 3.7, "mean_absolute_difference_in_changes_between_atoms_as_percent_of_their_mean_size": 4.1}}, "median minutes for one hole on 32 CPUs, with each functional starting from the last one's orbitals": {"PBEsol": 14.1, "r²SCAN": 13.6, "LAK": 12.8}, "run_times": ["single points of the ground state in VASP, in PBEsol, then r²SCAN, then LAK, 2 runs (301 atoms): 1,476 to 3,814 s each on 32 vCPUs (AMD EPYC).", "single points with a core hole in VASP, in PBEsol, then r²SCAN, then LAK, 12 runs (301 atoms): 1,433 to 3,738 s each on 32 vCPUs (AMD EPYC, Intel Xeon)."]}